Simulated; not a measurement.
{"formula": "Ba5Ag2F12", "space_group": "C2/m", "property": "refractive index and optical absorption", "method": {"name": "r²SCAN by independent particles, moved to HSE06's gap, without excitons, local fields, phonons or spin–orbit coupling", "program": "dft", "known_error": "In our tests on 54 crystals with direct gaps over 1.2 eV, it missed the refractive index measured below the gap by 3% on average, while Abbe numbers were about a quarter too high, and absorption near the edge was often only half the measured."}, "notes": ["The onsets rest on HSE06's gap, which is too narrow in such halides, and leave out excitons, which lower a real edge and so take back part of that error. In our tests on five, that gap lay from 1.5 eV under the measured edge of absorption to 0.3 above it.", "The remaining notes are on the crystal's structure and ground state.", "r²SCAN puts Cu's and Ag's filled d levels too high, so such a compound's gap is typically 1 to 2 eV too narrow, and can close."], "caution": "Some of these results are doubtful; see the notes after them.", "structure": {"cell": {"a": 13.906, "b": 6.626, "c": 8.566, "beta": 106.61}, "sites": [["Ag", "4g", 0, 0.2127, 0], ["Ba", "2c", 0, 0, 0.5], ["Ba", "4i", 0.3029, 0, 0.1599], ["Ba", "4i", 0.3223, 0, 0.6556], ["F", "4i", 0.06, 0, 0.2462], ["F", "4i", 0.492, 0, 0.2121], ["F", "8j", 0.1598, 0.2469, 0.5835], ["F", "8j", 0.1735, 0.2858, 0.0849]], "relaxed_in": "r²SCAN", "starting_structure": "a calculated one from the Alexandria database"}, "values": {"refractive_index_at_long_wavelengths": 1.53, "electronic_permittivity": 2.34, "refractive_index_at_589_nm": 1.54, "birefringence_at_long_wavelengths": 0.002, "birefringence_at_589_nm": 0.003, "abbe_number": 67, "onset_of_direct_absorption_at_1_per_μm_eV": 5.16, "onset_above_band_gap_eV": 0.54, "onset_of_direct_absorption_at_10_per_μm_eV": 7.23, "direct_absorption_at_589_nm_per_μm": 0, "efficiency_of_an_ideal_solar_cell_0.5_μm_thick_by_direct_absorption_percent": 0.0}, "ground_state": {"method": "r²SCAN", "program": "dft", "energy_above_hull_meV_per_atom": 97, "magnetic_order": "none"}, "notes_on_the_results": {"notes": ["Every transition is moved up by 1.47 eV, which makes the least direct gap 4.62 eV, as in HSE06. That is also its band gap.", "The transition across r²SCAN's least direct gap, at Γ, is weak: its Kane energy 2|p|²/m is 0.01 eV, as a mean over polarisations. The first transition at that point whose mean Kane energy is 1 eV or more lies 2.65 eV higher.", "Direct absorption that is under 1 per μm, but can still matter in a thick piece, begins at the least direct gap of 4.62 eV.", "Some polarisation reaches 1 per μm at 5.05 eV, but from 6.03 to 6.59 eV none does, and only at 6.66 eV do they all. The first polarisation lies along b and the last at 24° from a, 90° apart. In between, the strongest absorption falls back to 0.17 per μm, at 6.46 eV.", "Up to 12 eV, the mean ε₂, smoothed by 0.1 eV, has peaks of 0.19 at 5.6 eV and 0.81 at 7.6 eV.", "Spin–orbit coupling, which is left out, narrows the band gap by 0.06 eV, and may move the onsets by as much.", "A weaker band lies below the main absorption, and the onset at 1 per μm may be either's."]}, "run_times": {"this_property": ["HSE06 single point with band energies (19 atoms, 15 k-points, bands at 5 k-points): 14 s on 16 vCPUs (AMD EPYC).", "r²SCAN single point with independent-particle optics (19 atoms, 48 k-points, 184 bands, k·p interpolation between the k-points): 2.1 min on 4 vCPUs (AMD EPYC).", "r²SCAN single point with independent-particle optics (19 atoms, 48 k-points, 1 k-point for the optics, 60 empty bands): 42 s on 4 vCPUs (AMD EPYC).", "Together these used 15 vCPU-minutes."]}}